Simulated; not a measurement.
{"formula": "Cu3InTiTe4", "space_group": "P2_1/m", "property": "band gap", "method": {"name": "HSE06, without phonons or spin–orbit coupling, but for the values that name the coupling", "program": "dft", "known_error": "In our tests on nine compounds of Cu with an early transition metal, HSE06 was usually too wide, by 0.3 eV on average, and in two such oxides of Ag it was within 0.25."}, "notes": ["HSE06's band edges were sought on its k-mesh, at points where the ground state's bands lie at or near their edges, and where its own levels pointed to a narrower gap. So a place that symmetry doesn't fix is usually taken from those bands, and is only rough.", "The change that spin–orbit coupling makes to the gap is from HSE06 made self-consistent with it.", "Coordinates of k are in the reciprocal axes of the conventional cell."], "structure": {"cell": {"a": 5.996, "b": 8.028, "c": 10.126, "beta": 105.12}, "sites": [["Cu", "2e", 0.1653, 0.25, 0.3146], ["Cu", "4f", 0.2123, 0.009, 0.4991], ["In", "2e", 0.7214, 0.25, 0.9084], ["Ti", "2e", 0.6513, 0.25, 0.2905], ["Te", "2e", 0.2944, 0.25, 0.0847], ["Te", "2e", 0.5326, 0.25, 0.5273], ["Te", "4f", 0.1049, 0.0146, 0.7305]], "relaxed_in": "r²SCAN+rVV10", "starting_structure": "a calculated one from the Open Quantum Materials Database"}, "values": {"band_gap_eV": 0.95, "gap_type": "indirect", "valence_top_at": "near k = (0.43, 0, −0.62)", "conduction_bottom_at": "near k = (0.01, 0, −0.34)", "least_direct_gap_eV": 1.42, "least_direct_gap_at": "zone-boundary point k = (0.5, 0, −0.5)", "band_gap_with_spin_orbit_eV": 0.93, "least_direct_gap_with_spin_orbit_eV": 1.4}, "ground_state": {"method": "r²SCAN+rVV10", "program": "dft", "energy_above_hull_meV_per_atom": 125, "band_gap_eV": 0.53, "band_gap_with_spin_orbit_eV": 0.51, "magnetic_order": "none"}, "run_times": {"this_property": ["HSE06 single point with band energies (18 atoms, 36 k-points, bands at 7 k-points): 66 s on 32 vCPUs (Intel Xeon).", "HSE06 single point with band energies (18 atoms, 12 k-points, bands at 4 k-points): 20 s on 16 vCPUs (AMD EPYC).", "HSE06 single point (18 atoms, 36 k-points): 61 s on 32 vCPUs (Intel Xeon).", "HSE06+SOC single point with band energies (18 atoms, 12 k-points, bands at 4 k-points): 5.3 min on 32 vCPUs (Intel Xeon).", "Together these used 4.1 vCPU-hours."]}}